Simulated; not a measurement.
{"formula": "Ba2LaIrO6", "space_group": "C2/m", "property": "Bader charges", "method": {"name": "r²SCAN, with Bader's analysis of the density", "program": "our DFT code", "known_error": "In our tests on over 100 crystals, our DFT code's and VASP's mean charges of an element differed by 0.01 e in the median, and by about 0.3 e at most, in perchlorates, where our DFT code's match a calculation with all the electrons."}, "notes": ["A Bader charge is not an oxidation state: in a salt it's usually smaller, and in an alloy it also counts how the atoms share the space.", "Our own script averages the atoms' charges, and gives any maximum of the density on a bond between two like atoms of a non-metal or metalloid to those atoms.", "Electrons between the atoms, as in an electride, count as an atom's unless the density has a maximum there.", "The values leave out spin–orbit coupling.", "The remaining notes are on the crystal's structure and ground state.", "Without a U, r²SCAN can turn an insulating oxide or halide with moments into a metal.", "The magnetic orders were compared without spin–orbit coupling, which is strong on Ir, and can change which is lowest.", "r²SCAN can give a metal moments that are too large, or that the real one lacks, and can choose the wrong order."], "caution": "The crystal's structure or ground state is in some doubt; see the notes after the results.", "structure": {"cell": {"a": 10.47, "b": 6.033, "c": 6.108, "beta": 125.31}, "sites": [["Ba", "4i", 0.2475, 0, 0.745], ["La", "2a", 0, 0, 0], ["Ir", "2d", 0, 0.5, 0.5], ["O", "4i", 0.2732, 0, 0.2273], ["O", "8j", 0.0241, 0.2702, 0.2977]], "relaxed_in": "r²SCAN", "starting_structure": "a calculated one from the Materials Project"}, "values": {"mean_charges_e": {"Ba": 1.58, "La": 2.05, "Ir": 2.06, "O": -1.21}, "mean_basin_volumes_Å3": {"Ba": 23.7, "La": 17.3, "Ir": 11.1, "O": 13.6}}, "ground_state": {"method": "r²SCAN", "program": "our DFT code", "energy_above_hull_meV_per_atom": 0, "magnetic_order": "ferromagnetic"}, "notes_on_the_results": {"notes": ["The remaining notes are on the crystal's structure and ground state.", "Spin–orbit coupling takes the ground state's density of states at the Fermi level from 0.34 to 0.20 per eV per atom.", "By the formula's charges, its Ir has four 5d electrons, and in an octahedron spin–orbit coupling usually leaves such an ion with no moment (J = 0). So the real crystal may well have no moments on Ir, and no order of them. In our tests K₂OsBr₆ and Ba₂YIrO₆ kept their moments even with the coupling, though both are really non-magnetic (Warzanowski et al., doi:10.1103/PhysRevB.108.125120, 2023; and Hammerath et al., arXiv:1707.06027, 2017)."]}, "run_times": {"this_property": ["Our DFT code, r²SCAN single point with Bader charges (10 atoms, 8×8×8 k-mesh, spin-polarised): 29 s on 16 vCPUs (AMD EPYC)."]}}